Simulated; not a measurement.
{"formula": "Cd2P3I", "space_group": "C2/c", "property": "lattice thermal conductivity", "of": {"temperature_K": 300}, "method": {"name": "the phonons' Boltzmann equation with three-phonon, four-phonon and isotope scattering, and wave-like tunnelling between branches, on forces from r²SCAN", "program": "The DFT code, phono3py 4.13 and FourPhonon 1.3, with our own scripts for the force constants", "known_error": "In our test of r²SCAN near 300 K on 44 crystals that are bonded in three dimensions, it lay typically 13% above single crystals' measured values and 50% above polycrystals', and one in ten was off by a factor of 2."}, "notes": ["The conductivity is a mean over directions, for the perfect lattice as it is at 0 K, whether or not that survives to this temperature.", "The force constants were fitted to the forces in 118 randomly displaced supercells, with Born charges found by perturbation theory with r²SCAN.", "The strongest bonds set the cubic forces' share, which says little of a loosely held atom.", "The carriers' medians are weighted by the heat that each mode carries, and that of the free path needn't be the product of the other two. These medians follow whichever modes still carry the heat, so more scattering can raise them.", "Branches are counted from the lowest at each wavevector.", "The phonons' mesh has 686 wavevectors, and a listed mode's share of the heat is that of all its equivalent wavevectors together. The modes nearest Γ also stand for the longer waves that the mesh misses, so their shares, and those of the lowest frequencies, depend on the mesh. The four-phonon rates are sampled at random, so the lifetime and share of a mode that is scattered mostly that way can be far off.", "Tunnelling between branches is in the conductivity, and is left out of the shares of the heat and of the medians.", "Wavevectors q are in the reciprocal axes of the conventional cell.", "The values leave out spin–orbit coupling.", "The remaining notes are on the crystal's structure and ground state.", "A measured crystal that otherwise matches it is reported with a distortion to a lower symmetry, which the calculated one lacks.", "The gap in r²SCAN is typically 20 to 30% too narrow, by our tests."], "caution": "Some of these results are doubtful; see the notes after them.", "values": {"conductivity_W_per_m_K": 2.4, "conductivity_by_axis_W_per_m_K": {"a": 2.3, "b": 2.2, "c": 2.8}, "principal_conductivities_W_per_m_K": [2.1, 2.2, 2.9], "isotopically_pure_conductivity_W_per_m_K": 2.4, "conductivity_in_100_nm_grains_W_per_m_K": 1.5, "conductivity_by_axis_within_one_100_nm_grain_W_per_m_K": {"a": 1.4, "b": 1.4, "c": 1.7}, "frequency_below_which_heat_is_carried_in_100_nm_grains_cm-1": {"50%": 49, "90%": 163}, "percent_of_heat_by_the_lowest_three_branches_in_100_nm_grains": 49, "lattice_thermal_diffusivity_mm2_per_s": 1.6, "isochoric_heat_capacity_MJ_per_m3_K": 1.55, "heat_carriers": {"median_free_path_nm": 49, "median_speed_km_per_s": 1.9, "median_lifetime_ps": 27, "percent_of_heat_capacity_that_carries_half_the_heat": 0.59}, "frequency_below_which_heat_is_carried_cm-1": {"50%": 32, "90%": 127}, "percent_of_heat_by_frequency_cm-1": {"0 to 20": 21, "20 to 40": 42, "40 to 60": 10, "60 to 80": 10, "80 to 100": 4, "100 to 120": 2, "120 to 140": 1, "140 to 160": 3, "160 to 180": 1, "180 to 200": 1, "over 200": 5}, "percent_of_heat_by_branch": {"1": 29, "2": 23, "3": 16, "4": 2, "5": 2, "6": 1, "7 to 36": 27}, "modes_that_carry_the_most_heat": [{"branch": 2, "at": "q = (1/7, 1/7, 0)", "equivalent_wavevectors": 4, "frequency_cm-1": 17, "speed_km_per_s": 2.1, "lifetime_ps": 170, "percent_of_heat": 4.1}, {"branch": 3, "at": "q = (0, 0, 1/7)", "equivalent_wavevectors": 2, "frequency_cm-1": 25, "speed_km_per_s": 3.5, "lifetime_ps": 88, "percent_of_heat": 4.0}, {"branch": 2, "at": "q = (0, 0, 1/7)", "equivalent_wavevectors": 2, "frequency_cm-1": 15, "speed_km_per_s": 2.3, "lifetime_ps": 160, "percent_of_heat": 3.3}, {"branch": 1, "at": "q = (1/7, 1/7, −1/7)", "equivalent_wavevectors": 4, "frequency_cm-1": 21, "speed_km_per_s": 2.2, "lifetime_ps": 110, "percent_of_heat": 3.0}, {"branch": 3, "at": "q = (0, 1/7, 0)", "equivalent_wavevectors": 2, "frequency_cm-1": 22, "speed_km_per_s": 4.2, "lifetime_ps": 61, "percent_of_heat": 2.9}, {"branch": 1, "at": "q = (0, 0, 1/7)", "equivalent_wavevectors": 2, "frequency_cm-1": 13, "speed_km_per_s": 2.0, "lifetime_ps": 180, "percent_of_heat": 2.7}, {"branch": 3, "at": "q = (0, 1/7, 1/7)", "equivalent_wavevectors": 4, "frequency_cm-1": 32, "speed_km_per_s": 3.4, "lifetime_ps": 36, "percent_of_heat": 2.4}, {"branch": 1, "at": "q = (1/7, 1/7, 0)", "equivalent_wavevectors": 4, "frequency_cm-1": 16, "speed_km_per_s": 2.0, "lifetime_ps": 110, "percent_of_heat": 2.4}], "heat_capacity_weighted_anharmonic_linewidth_percent_of_frequency": 1.8, "cubic_forces_at_classical_thermal_displacements_percent_of_harmonic": 17, "four_phonon_percent_of_heat_carrying_phonons_scattering": 20, "tunnelling_percent_of_conductivity": 4}, "structure": {"cell": {"a": 8.319, "b": 9.355, "c": 7.582, "beta": 99.58}, "sites": [["Cd", "8f", 0.2485, 0.1424, 0.2205], ["P", "4e", 0, 0.305, 0.25], ["P", "8f", 0.1106, 0.4545, 0.4612], ["I", "4e", 0, 0.8788, 0.25]], "relaxed_in": "r²SCAN", "starting_structure": "a calculated one from the Materials Project"}, "ground_state": {"method": "r²SCAN", "program": "dft", "energy_above_hull_meV_per_atom": 4, "magnetic_order": "none"}, "notes_on_the_results": {"notes": ["The direction of the lowest principal value lies 20° from the normal to b and c.", "The conductivity would be 35% higher without four-phonon scattering, and unchanged in the relaxation-time approximation.", "Our own correction for the longest sound waves, which phono3py's mesh samples poorly, gives 15% of the conductivity.", "The grains' walls are taken to scatter every phonon. The conductivity in grains includes 0.09 W/(m K) of tunnelling, which was calculated again with the walls' scattering added to the modes' widths. The values by axis within one grain include tunnelling.", "Tunnelling isn't calculated again for the mean values without four-phonon scattering and with one isotope of each element, but is held at 0.09 W/(m K).", "By the fitted force constants, the lowest optical mode at Γ is 38 cm⁻¹, with 72% of its kinetic energy on Cd and 27% on I; and the lowest mode of the waves that double the cell, at q = (0, 0, 1/2), is 36 cm⁻¹, with 67% of its kinetic energy on Cd and 28% on I. Under 40 cm⁻¹ the fit can be off by tens of cm⁻¹, and can hide a weak instability. A mode can be low because its atoms are heavy, so these shares needn't show which atom is held most loosely.", "A separate calculation of its harmonic spectrum, by frozen waves, found no imaginary mode at its own wavevectors."]}, "run_times": {"this_property": ["Drawing of randomly displaced supercells: 1 s on 4 vCPUs (AMD EPYC).", "r²SCAN single point, 108 runs: from 8 s (36 atoms, 9 k-points) to 26 s (60 atoms, 12 k-points) on 16 vCPUs (AMD EPYC), summing to 27 min.", "r²SCAN single point, 14 runs: from 23 s (48 atoms, 4 k-points) to 29 s (36 atoms, 2×2×2 k-mesh) on 4 vCPUs (AMD EPYC), summing to 6.0 min.", "r²SCAN DFPT permittivity and Born charges with their ground state (12 atoms, 60 k-points, further k-points of its own for the field's response): 39 s on 16 vCPUs (AMD EPYC).", "phono3py and FourPhonon, phonon Boltzmann transport with three-phonon scattering and randomly sampled four-phonon processes, after a fit of force constants to given forces (12 atoms, 686 three-phonon q-points): 7.5 min on 16 vCPUs (AMD EPYC).", "Together these used 9.7 vCPU-hours."]}}